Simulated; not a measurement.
{"formula": "Na4Cd3(CO3)4(OH)2", "space_group": "P2_1/c", "property": "band gap", "method": {"name": "HSE06, without phonons or spin–orbit coupling, but for the values that name the coupling", "program": "dft", "known_error": "In our tests on crystals other than halides to which it gave 4 to 6 eV, HSE06 missed 14 measured band gaps by 0.4 eV on average, nearly always too narrow, and 28 edges of absorption by as much, either way."}, "notes": ["Coordinates of k are in the reciprocal axes of the conventional cell."], "values": {"band_gap_eV": 4.81, "gap_type": "indirect", "valence_top_at": "zone-boundary point k = (0.5, 0, 0)", "conduction_bottom_at": "Γ", "least_direct_gap_eV": 4.93, "least_direct_gap_at": "Γ", "band_gap_with_spin_orbit_eV": 4.81}, "structure": {"cell": {"a": 9.293, "b": 3.39, "c": 19.041, "beta": 99.18}, "sites": [["Na", "4e", 0.3544, 0.2479, 0.9503], ["Na", "4e", 0.4606, 0.0519, 0.1729], ["Cd", "2a", 0, 0, 0], ["Cd", "4e", 0.0837, 0.0551, 0.6806], ["H", "4e", 0.1187, 0.5278, 0.38], ["C", "4e", 0.2689, 0.5815, 0.8045], ["C", "4e", 0.2881, 0.6102, 0.0672], ["O", "4e", 0.0199, 0.0482, 0.8871], ["O", "4e", 0.1365, 0.5597, 0.7662], ["O", "4e", 0.1776, 0.5054, 0.0197], ["O", "4e", 0.2838, 0.7501, 0.8655], ["O", "4e", 0.2884, 0.5478, 0.1338], ["O", "4e", 0.3755, 0.0627, 0.2797], ["O", "4e", 0.3977, 0.7255, 0.5464]], "relaxed_in": "r²SCAN+rVV10", "starting_structure": "a calculated one from the Materials Project"}, "ground_state": {"method": "r²SCAN+rVV10", "program": "dft", "energy_above_hull_meV_per_atom": 0, "band_gap_eV": 3.51, "magnetic_order": "none"}, "notes_on_the_results": {"notes": ["Spin–orbit coupling doesn't change the gap in r²SCAN on this structure, and so is taken not to change HSE06's."]}, "run_times": {"this_property": ["HSE06 single point with band energies (54 atoms, 10 k-points, bands at 6 k-points): 41 s on 16 vCPUs (AMD EPYC).", "r²SCAN single point, 2 runs (54 atoms): 11 s (21 k-points) and 19 s (72 k-points) on 16 vCPUs (AMD EPYC).", "r²SCAN single point with band energies, 2 runs (54 atoms, 21 k-points): 17 s (bands at 27 k-points) and 30 s (bands at 70 k-points) on 16 vCPUs (AMD EPYC).", "r²SCAN+SOC single point with band energies (54 atoms, 21 k-points, with a search for the band edges over many further k-points): 36 s on 16 vCPUs (AMD EPYC).", "Together these used 41 vCPU-minutes.", "Of these, the runs added for a study of the band edges with spin–orbit coupling (methods run: r²SCAN, r²SCAN+SOC) used 30 vCPU-minutes.", "A calculation may also rest on runs that weren't added for it."]}}